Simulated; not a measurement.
{"formula": "NiGa2Te4", "space_group": "P1", "property": "lattice thermal conductivity", "of": {"temperature_K": 600}, "method": {"name": "the phonons' Boltzmann equation with three-phonon, four-phonon and isotope scattering but none by electrons or spins, and wave-like tunnelling between branches, on forces from r²SCAN+rVV10", "program": "The DFT code, phono3py 4.13 and FourPhonon 1.3, with our own scripts for the force constants", "known_error": "In our test of r²SCAN near 300 K on 44 crystals that are bonded in three dimensions, it lay typically 13% above single crystals' measured values and 50% above polycrystals', and one in ten was off by a factor of 2. None of those was a metal or a magnet, or held hydrogen."}, "notes": ["The crystal is taken as perfectly ordered, and any mixing of its elements on one kind of site, as in a solid solution, would usually lower the conductivity, and greatly if their masses differ widely.", "The conductivity is a mean over directions, for the perfect lattice as it is at 0 K, whether or not that survives to this temperature.", "The force constants were fitted to the forces in 142 randomly displaced supercells, without the long-range forces of Born charges, which need a gap.", "The forces are those of the antiferromagnetic state that was calculated, at 0 K. Heat that the spins carry is left out, and so is their scattering of phonons. That scattering would lower the lattice's part, above all where the spins are disordered.", "The strongest bonds set the cubic forces' share, which says little of a loosely held atom.", "The carriers' medians are weighted by the heat that each mode carries, and that of the free path needn't be the product of the other two. These medians follow whichever modes still carry the heat, so more scattering can raise them.", "Branches are counted from the lowest at each wavevector.", "The phonons' mesh has 1,521 wavevectors, and a listed mode's share of the heat is that of all its equivalent wavevectors together. The modes nearest Γ also stand for the longer waves that the mesh misses, so their shares, and those of the lowest frequencies, depend on the mesh. The four-phonon rates are sampled at random, so the lifetime and share of a mode that is scattered mostly that way can be far off.", "Tunnelling between branches is in the conductivity, and is left out of the shares of the heat and of the medians.", "An element's sites are numbered in the order in which the structure lists them.", "The heat capacity and the diffusivity too are the vibrations' alone.", "The supercells' electrons are smeared by 0.2 eV, which weakens any anomaly that comes from the Fermi surface.", "Wavevectors q are in the reciprocal axes of the conventional cell.", "The values leave out spin–orbit coupling.", "The remaining notes are on the crystal's structure and ground state.", "r²SCAN+rVV10 can give a metal moments that are too large, or that the real one lacks, and can choose the wrong order."], "caution": "The crystal's structure or ground state is in some doubt; see the notes after the results.", "values": {"conductivity_W_per_m_K": 1.3, "conductivity_by_axis_W_per_m_K": {"a": 1.2, "b": 1.2, "c": 1.4}, "principal_conductivities_W_per_m_K": [1.1, 1.2, 1.5], "isotopically_pure_conductivity_W_per_m_K": 1.3, "conductivity_in_100_nm_grains_W_per_m_K": 1.0, "conductivity_by_axis_within_one_100_nm_grain_W_per_m_K": {"a": 0.93, "b": 0.96, "c": 1.1}, "frequency_below_which_heat_is_carried_in_100_nm_grains_cm-1": {"50%": 38, "90%": 68}, "percent_of_heat_by_the_lowest_three_branches_in_100_nm_grains": 79, "lattice_thermal_diffusivity_mm2_per_s": 0.88, "isochoric_heat_capacity_MJ_per_m3_K": 1.43, "heat_carriers": {"median_free_path_nm": 19, "median_speed_km_per_s": 1.8, "median_lifetime_ps": 10, "percent_of_heat_capacity_that_carries_half_the_heat": 1.3}, "frequency_below_which_heat_is_carried_cm-1": {"50%": 35, "90%": 65}, "percent_of_heat_by_frequency_cm-1": {"0 to 10": 4, "10 to 20": 17, "20 to 30": 17, "30 to 40": 24, "40 to 50": 17, "50 to 60": 7, "60 to 70": 6, "70 to 80": 4, "over 80": 3}, "percent_of_heat_by_branch": {"1": 23, "2": 31, "3": 30, "4": 3, "5": 3, "6": 3, "7 to 21": 8}, "modes_that_carry_the_most_heat": [{"branch": 3, "at": "q = (0, 0, 1/9)", "equivalent_wavevectors": 2, "frequency_cm-1": 19, "speed_km_per_s": 3.0, "lifetime_ps": 48, "percent_of_heat": 1.9}, {"branch": 3, "at": "q = (0, 1/13, 1/9)", "equivalent_wavevectors": 2, "frequency_cm-1": 20, "speed_km_per_s": 3.2, "lifetime_ps": 40, "percent_of_heat": 1.8}, {"branch": 3, "at": "q = (0, 1/13, 0)", "equivalent_wavevectors": 2, "frequency_cm-1": 16, "speed_km_per_s": 3.3, "lifetime_ps": 28, "percent_of_heat": 1.2}, {"branch": 3, "at": "q = (1/13, 1/13, 1/9)", "equivalent_wavevectors": 2, "frequency_cm-1": 22, "speed_km_per_s": 3.3, "lifetime_ps": 24, "percent_of_heat": 1.1}, {"branch": 3, "at": "q = (1/13, 0, 0)", "equivalent_wavevectors": 2, "frequency_cm-1": 15, "speed_km_per_s": 3.1, "lifetime_ps": 27, "percent_of_heat": 1.1}, {"branch": 1, "at": "q = (1/13, 0, 0)", "equivalent_wavevectors": 2, "frequency_cm-1": 8, "speed_km_per_s": 2.3, "lifetime_ps": 52, "percent_of_heat": 1.1}, {"branch": 1, "at": "q = (0, 1/13, 0)", "equivalent_wavevectors": 2, "frequency_cm-1": 8, "speed_km_per_s": 2.0, "lifetime_ps": 66, "percent_of_heat": 1.0}, {"branch": 2, "at": "q = (1/13, 0, 0)", "equivalent_wavevectors": 2, "frequency_cm-1": 11, "speed_km_per_s": 2.1, "lifetime_ps": 56, "percent_of_heat": 0.9}], "heat_capacity_weighted_anharmonic_linewidth_percent_of_frequency": 3.1, "that_linewidth_without_four_phonon_scattering_percent": 1.7, "cubic_forces_at_classical_thermal_displacements_percent_of_harmonic": 29, "four_phonon_percent_of_heat_carrying_phonons_scattering": 17, "tunnelling_percent_of_conductivity": 7}, "structure": {"cell": {"a": 5.762, "b": 5.912, "c": 7.106, "alpha": 67.05, "beta": 66.4, "gamma": 89.76}, "sites": [["Ni", "1a", 0, 0, 0], ["Ga", "1a", 0.4745, 0.4923, 0.0049], ["Ga", "1a", 0.7132, 0.2326, 0.5077], ["Te", "1a", 0.088, 0.6241, 0.2741], ["Te", "1a", 0.3238, 0.4018, 0.7314], ["Te", "1a", 0.5831, 0.0833, 0.2542], ["Te", "1a", 0.8735, 0.8634, 0.7526]], "relaxed_in": "r²SCAN+rVV10", "starting_structure": "a calculated one from the Alexandria database"}, "ground_state": {"method": "r²SCAN+rVV10", "program": "dft", "energy_above_hull_meV_per_atom": 74, "magnetic_order": "antiferromagnetic"}, "notes_on_the_results": {"notes": ["The direction of the lowest principal value lies 37° from a.", "In r²SCAN+rVV10 the crystal has no gap, or one of under 0.1 eV. Heat that electrons carry, which is most of a good metal's, is left out, and so is their scattering of phonons. In our test, InAs, InSb and black phosphorus, whose calculated gaps are under 0.1 eV, came within 13% of their measured conductivities. Cu, TiC and θ-TaN came within 15% of the lattice's part in published calculations that have that scattering, but W was 4 times as high. Al was about 2 to 3.5 times as high as published even without it. TiN, HfN, TaC and NbC, which were checked for their high values, were 4 to 9 times as high as published lattice parts.", "The conductivity would be 21% higher without four-phonon scattering, and 1% lower in the relaxation-time approximation.", "Our own correction for the longest sound waves, which phono3py's mesh samples poorly, gives 9% of the conductivity.", "The grains' walls are taken to scatter every phonon. The conductivity in grains includes 0.09 W/(m K) of tunnelling, which was calculated again with the walls' scattering added to the modes' widths. The values by axis within one grain include tunnelling.", "Tunnelling isn't calculated again for the mean values without four-phonon scattering and with one isotope of each element, but is held at 0.09 W/(m K).", "By the fitted force constants, the lowest optical mode at Γ is 59 cm⁻¹, with 76% of its kinetic energy on Te (26% on Te3 and 20% on Te1), 12% on Ni and 11% on Ga; and the lowest mode of the waves that double the cell, at q = (1/2, 1/2, 0), is 35 cm⁻¹, with 69% of its kinetic energy on Te (29% on Te1 and 20% on Te3) and 24% on Ga (16% on Ga2). Under 40 cm⁻¹ the fit can be off by tens of cm⁻¹, and can hide a weak instability. A mode can be low because its atoms are heavy, so these shares needn't show which atom is held most loosely.", "A separate calculation of its harmonic spectrum, by frozen waves, found no imaginary mode at its own wavevectors.", "The remaining notes are on the crystal's structure and ground state.", "The crystal's relaxation began in space group I-4 with 7 atoms in the primitive cell, and didn't keep that symmetry.", "Another structure of this formula, one built by analogy in space group Pnma, lies 6 meV per atom below the crystal."]}, "run_times": {"this_property": ["Drawing of randomly displaced supercells: 3 s on 4 vCPUs (AMD EPYC).", "r²SCAN+rVV10 single point, 146 runs (spin-polarised): from 56 s (42 atoms, 16 k-points) to 14 min (70 atoms, 16 k-points) on 16 vCPUs, summing to 11 h.", "phono3py and FourPhonon, phonon Boltzmann transport with three-phonon scattering and randomly sampled four-phonon processes, after a fit of force constants to given forces (7 atoms, 1,521 three-phonon q-points): 9.0 min on 16 vCPUs (AMD EPYC).", "Together these used 172 vCPU-hours."]}}